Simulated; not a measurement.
{"material": "amorphous SiO₂/largely crystalline HfO₂ with an oxide layer of 75% Ce and 25% Nb", "family": "dipole layers between amorphous silica and largely crystalline hafnia", "design": {"dopant": "Nb", "codopant": "Ce", "share": 75}, "added_cations_1e14_per_cm2": {"Ce": 5.44, "Nb": 1.81}, "method": "Learned potentials made this structure. NEP89 quenched the two films, and PET-MAD relaxed them, and then, with every mass set to 25 u, melted the middle of the stack at 5000 K, held it at 3200 K for 4.5 ps, cooled it to 1400 K in 9 ps and then to 100 K, and relaxed it. r²SCAN at 500 eV (PAW, Γ point, dipole correction) then relaxed it for up to 12 steps, towards 0.12 eV/Å. Atoms tagged 0 stayed where the potentials put them, and those tagged 2 moved as one body. The undoped stacks' and crystalline oxides' values were calculated beforehand in the DFT code, with the same PAW files. A threshold shift is the vacuum step of a blank, which is the same stack with a layer of HfO₂, less this stack's.", "check_against_measurements": "This method missed its check: for six elements, differences between mean shifts were 0.32 V off, where 0.25 was allowed and predicting no change gives 0.44. That supports a large change's direction, and not its size. The other quantities are unchecked. No measured shift was compared for Ce. No measured shift was compared for Nb.", "limits": "There is no silicon channel, gate metal or fixed charge, and the layer was put at the interface by hand. The potentials have no explicit long-range electrostatics. PET-MAD's energies favour large dipoles more than r²SCAN's do, so it probably exaggerates differences between layers. The slab's free faces can set its gap. The melt's height is fixed by an assumed volume for each oxide, which the added thickness mostly repeats.", "note": "This is one small glass. Its step scatters from glass to glass by 0.6 to 1.2 V, depending on the layer, so only the mean of many is a prediction. A state's shares are as the DFT code divides it among the atoms, and another division would give other shares.", "zero_of_the_shifts": "The blank only adds HfO₂ to HfO₂, which should shift nothing, yet its vacuum step lies 0.26 ± 0.05 V from that of the stack with no layer, for an unknown cause. So the zero of these shifts is unsure by about that much, and those from the blank were mostly more negative than the measured ones.", "threshold_shift_of_all_cells_V": {"mean": -0.548, "standard_error": 0.058, "cells": 121, "mean_from_the_stack_with_no_layer": -0.285}, "r2SCAN": {"vacuum_step_hafnia_less_silica_eV": -1.276, "slab_gap_eV": 1.55, "highest_filled_state_shares": {"O": 0.72, "Si": 0.01, "Hf": 0.01, "Ce": 0.26, "Nb": 0.0}, "lowest_empty_state_shares": {"O": 0.03, "Si": 0.0, "Hf": 0.0, "Ce": 0.97, "Nb": 0.0}, "threshold_shift_V": 0.308, "largest_force_left_eV_per_angstrom": 0.652, "dopants": {"Ce": {"effective_coordination_number": 3.83, "oxygen_bond_angstrom": 2.114, "share_of_its_oxygens_on_Si": 0.33, "share_of_its_oxygens_on_Hf": 0.43}, "Nb": {"effective_coordination_number": 4.72, "oxygen_bond_angstrom": 1.941, "share_of_its_oxygens_on_Si": 0.55, "share_of_its_oxygens_on_Hf": 0.27}}, "Si_O_Si_bridges": 42, "oxygens_on_one_Si": 13, "O_O_bonds": 0}, "structure_from_the_learned_potentials": {"cell_angstrom": [10.5, 10.5, 30.0], "elements": "O O O Si O O Si O O Si Si Si O O Si Si O Si O Si O Si Si Si O O Si O Si O O O Si Si O O Si O O Si O O Si O O O O O O O O O O Si O Si Si O O Si O O O O O O O O Si O O O O Hf Hf O O O O O O O O Hf Hf O O Hf O O O Hf O O O O Hf Hf O O O O Hf O Hf O O O Hf O Hf Hf O O O O O Hf Hf Hf O O O Hf Hf O O Hf O Hf O O O Hf O Hf O O O O Hf O Hf O O O O Ce O Ce O O O O O Nb O O O O Nb Ce Ce O Ce Ce O O O", "tags": "0110111100111100010000100000110111010111101111010000110011100111100010102121122122212112121111111122221112222122121112211221221112222211211222111111111111111111111111111", "positions_angstrom": [[9.99, 1.163, 5.528], [6.294, 1.636, 10.674], [6.391, 9.933, 14.738], [6.334, 0.602, 7.317], [10.103, 8.206, 9.519], [8.07, 3.954, 10.326], [8.65, 3.974, 11.829], [1.253, 0.854, 12.204], [8.33, 4.993, 8.02], [7.31, 4.896, 9.284], [10.428, 1.586, 9.386], [4.295, 8.728, 9.976], [7.94, 9.962, 11.049], [0.88, 2.593, 10.284], [10.016, 8.405, 7.908], [2.273, 7.023, 7.138], [2.165, 5.665, 6.24], [5.996, 4.433, 13.174], [5.89, 4.426, 8.604], [10.462, 2.546, 6.317], [2.137, 4.033, 8.309], [7.879, 7.685, 6.094], [5.098, 5.952, 10.878], [8.198, 4.75, 6.403], [9.816, 9.944, 7.407], [5.176, 10.099, 6.765], [4.969, 8.501, 6.987], [7.59, 0.715, 6.299], [8.857, 2.208, 14.0], [6.642, 6.103, 10.202], [8.616, 7.689, 7.532], [7.547, 4.617, 12.793], [1.013, 4.928, 12.186], [5.997, 0.914, 14.412], [2.608, 6.528, 8.663], [5.241, 5.674, 12.462], [9.007, 10.452, 6.082], [0.084, 8.757, 12.183], [4.436, 7.405, 10.947], [7.498, 0.667, 10.097], [3.464, 1.89, 11.156], [3.49, 7.952, 6.543], [3.404, 2.321, 15.819], [4.791, 1.44, 15.478], [8.847, 1.521, 9.746], [4.947, 5.542, 20.803], [8.546, 9.016, 5.331], [9.907, 4.982, 11.839], [6.987, 0.029, 8.682], [0.841, 7.789, 7.187], [8.214, 6.169, 5.56], [1.482, 3.083, 5.956], [5.088, 3.933, 18.79], [5.025, 1.764, 11.689], [6.249, 7.796, 6.249], [5.566, 3.624, 7.205], [2.578, 5.149, 9.48], [5.297, 3.178, 12.46], [0.648, 0.183, 9.733], [2.477, 4.132, 6.724], [10.492, 2.224, 7.899], [8.986, 2.491, 12.392], [5.001, 9.813, 10.894], [2.69, 8.969, 9.857], [2.122, 2.101, 14.889], [5.664, 2.043, 7.518], [4.088, 3.887, 6.577], [4.992, 8.235, 8.576], [1.874, 2.184, 11.515], [6.736, 4.058, 6.156], [1.627, 5.418, 10.765], [9.41, 3.754, 5.973], [3.562, 0.384, 22.656], [9.038, 0.353, 20.496], [2.149, 5.641, 23.14], [5.158, 0.778, 12.996], [2.417, 9.125, 21.05], [8.77, 2.143, 24.62], [8.772, 9.138, 24.621], [7.714, 5.71, 21.035], [1.034, 0.392, 22.855], [6.285, 3.893, 22.856], [0.712, 9.142, 24.667], [6.419, 5.694, 19.339], [10.066, 0.391, 24.248], [2.711, 10.327, 18.826], [2.405, 5.694, 20.962], [2.15, 9.141, 23.141], [4.956, 2.239, 20.747], [8.771, 5.643, 24.623], [3.173, 1.752, 17.318], [8.98, 3.852, 20.624], [7.265, 1.94, 14.358], [7.658, 2.042, 20.994], [2.262, 3.985, 19.059], [7.675, 3.922, 19.173], [3.822, 7.343, 20.561], [6.413, 2.216, 19.266], [8.814, 7.386, 22.663], [3.52, 9.139, 24.614], [8.814, 0.387, 22.664], [0.712, 2.142, 24.668], [1.153, 9.028, 19.449], [7.774, 0.414, 18.867], [1.232, 5.81, 19.014], [6.286, 0.394, 22.855], [3.561, 3.888, 22.657], [1.033, 3.891, 22.852], [4.814, 7.391, 24.242], [10.208, 9.146, 20.885], [7.402, 9.142, 23.148], [2.148, 2.142, 23.14], [7.698, 9.195, 20.946], [5.96, 2.142, 24.669], [7.683, 7.429, 19.058], [0.044, 2.192, 17.111], [6.419, 5.585, 17.253], [4.813, 0.39, 24.241], [10.066, 3.891, 24.246], [4.058, 10.334, 17.188], [2.434, 2.0, 20.88], [1.035, 7.391, 22.854], [6.287, 7.393, 22.857], [3.733, 3.913, 20.497], [4.814, 3.891, 24.241], [5.96, 5.641, 24.669], [0.046, 9.661, 16.2], [6.334, 9.05, 19.166], [5.2, 7.31, 19.095], [7.4, 2.142, 23.147], [3.519, 2.14, 24.611], [3.521, 5.643, 24.612], [0.714, 5.64, 24.667], [10.066, 7.39, 24.246], [4.949, 9.17, 20.708], [9.044, 7.402, 20.504], [3.563, 7.387, 22.656], [2.613, 9.343, 12.634], [10.127, 2.234, 20.303], [8.811, 3.89, 22.664], [7.401, 5.642, 23.149], [5.96, 9.144, 24.668], [3.869, 0.405, 20.566], [2.484, 7.428, 18.993], [1.174, 5.597, 13.643], [1.676, 3.455, 12.502], [5.95, 4.401, 14.771], [1.32, 2.0, 18.781], [10.443, 0.104, 18.836], [8.659, 7.984, 11.257], [2.84, 9.852, 15.681], [10.186, 5.403, 20.279], [3.716, 3.897, 16.043], [4.5, 7.654, 14.441], [4.051, 4.931, 10.169], [5.651, 4.092, 16.625], [9.693, 0.923, 14.518], [5.614, 9.212, 17.324], [0.822, 5.245, 17.105], [10.451, 7.486, 18.969], [1.401, 9.569, 11.155], [5.144, 8.686, 13.108], [9.233, 0.479, 16.791], [7.294, 7.788, 12.598], [1.316, 10.244, 14.372], [0.885, 4.208, 15.342], [6.592, 2.592, 17.158], [9.457, 3.524, 14.745], [5.18, 0.562, 18.947]]}, "structure_after_r2SCAN": {"cell_angstrom": [10.5, 10.5, 30.0], "elements": "O O O Si O O Si O O Si Si Si O O Si Si O Si O Si O Si Si Si O O Si O Si O O O Si Si O O Si O O Si O O Si O O O O O O O O O O Si O Si Si O O Si O O O O O O O O Si O O O O Hf Hf O O O O O O O O Hf Hf O O Hf O O O Hf O O O O Hf Hf O O O O Hf O Hf O O O Hf O Hf Hf O O O O O Hf Hf Hf O O O Hf Hf O O Hf O Hf O O O Hf O Hf O O O O Hf O Hf O O O O Ce O Ce O O O O O Nb O O O O Nb Ce Ce O Ce Ce O O O", "tags": "0110111100111100010000100000110111010111101111010000110011100111100010102121122122212112121111111122221112222122121112211221221112222211211222111111111111111111111111111", "positions_angstrom": [[9.99, 1.163, 5.528], [6.42, 1.524, 10.717], [6.114, 9.762, 15.094], [6.334, 0.602, 7.317], [10.221, 8.266, 9.545], [8.05, 3.857, 10.248], [8.561, 3.708, 11.775], [1.12, 0.563, 12.023], [8.33, 4.993, 8.02], [7.31, 4.896, 9.284], [10.478, 1.51, 9.326], [4.316, 8.788, 9.974], [7.911, 9.768, 10.98], [0.855, 2.493, 10.286], [10.016, 8.405, 7.908], [2.273, 7.023, 7.138], [2.165, 5.665, 6.24], [5.805, 3.989, 13.016], [5.89, 4.426, 8.604], [10.462, 2.546, 6.317], [2.137, 4.033, 8.309], [7.879, 7.685, 6.094], [5.122, 5.99, 10.893], [8.198, 4.75, 6.403], [9.816, 9.944, 7.407], [5.176, 10.099, 6.765], [4.969, 8.501, 6.987], [7.59, 0.715, 6.299], [8.844, 1.821, 13.861], [6.693, 6.097, 10.24], [8.616, 7.689, 7.532], [7.392, 4.239, 12.727], [0.946, 4.699, 12.115], [5.908, 0.651, 14.307], [2.608, 6.528, 8.663], [5.174, 5.372, 12.377], [9.007, 10.452, 6.082], [-0.05, 8.606, 12.155], [4.662, 7.546, 11.033], [7.557, 0.562, 10.093], [3.357, 1.626, 11.112], [3.49, 7.952, 6.543], [3.228, 1.832, 15.664], [4.702, 1.476, 15.077], [8.943, 1.337, 9.757], [4.904, 4.68, 20.606], [8.546, 9.016, 5.331], [9.831, 4.715, 11.874], [6.987, 0.029, 8.682], [0.841, 7.789, 7.187], [8.214, 6.169, 5.56], [1.482, 3.083, 5.956], [5.021, 3.113, 18.582], [4.966, 1.175, 11.479], [6.249, 7.796, 6.249], [5.566, 3.624, 7.205], [2.565, 5.143, 9.46], [5.133, 2.697, 12.38], [0.83, 0.134, 9.478], [2.477, 4.132, 6.724], [10.492, 2.224, 7.899], [8.954, 2.213, 12.271], [4.84, 10.158, 10.571], [2.699, 8.829, 9.838], [1.938, 1.629, 14.736], [5.664, 2.043, 7.518], [4.088, 3.887, 6.577], [4.992, 8.235, 8.576], [1.824, 1.941, 11.482], [6.736, 4.058, 6.156], [1.562, 5.253, 10.728], [9.41, 3.754, 5.973], [3.544, -0.462, 22.416], [8.996, -0.484, 20.244], [2.131, 4.795, 22.901], [5.246, 0.256, 12.861], [2.398, 8.315, 20.804], [8.752, 1.296, 24.381], [8.754, 8.292, 24.382], [7.69, 4.873, 20.806], [1.016, -0.454, 22.616], [6.267, 3.047, 22.616], [0.694, 8.296, 24.428], [6.384, 4.836, 19.141], [10.048, -0.455, 24.008], [2.671, 9.486, 18.507], [2.375, 4.857, 20.735], [2.132, 8.295, 22.901], [4.93, 1.39, 20.509], [8.753, 4.797, 24.383], [3.111, 1.006, 17.052], [8.951, 3.005, 20.392], [7.253, 1.562, 14.194], [7.63, 1.195, 20.74], [2.172, 3.137, 18.856], [7.64, 3.088, 18.952], [3.79, 6.507, 20.34], [6.376, 1.402, 18.989], [8.796, 6.54, 22.424], [3.502, 8.293, 24.374], [8.796, -0.46, 22.425], [0.694, 1.296, 24.429], [1.118, 8.207, 19.222], [7.727, -0.411, 18.592], [1.203, 4.988, 18.857], [6.268, -0.452, 22.616], [3.543, 3.042, 22.418], [1.015, 3.045, 22.613], [4.796, 6.545, 24.003], [10.181, 8.321, 20.665], [7.384, 8.296, 22.909], [2.13, 1.296, 22.9], [7.669, 8.359, 20.7], [5.942, 1.295, 24.429], [7.66, 6.592, 18.817], [-0.239, 1.405, 17.024], [6.382, 4.762, 17.082], [4.795, -0.456, 24.001], [10.048, 3.044, 24.007], [4.073, 9.581, 16.929], [2.398, 1.128, 20.606], [1.017, 6.544, 22.615], [6.269, 6.547, 22.618], [3.697, 3.06, 20.258], [4.796, 3.045, 24.002], [5.942, 4.795, 24.43], [0.114, 9.117, 15.852], [6.291, 8.18, 18.932], [5.184, 6.445, 18.932], [7.382, 1.296, 22.908], [3.501, 1.293, 24.371], [3.503, 4.796, 24.373], [0.696, 4.794, 24.428], [10.048, 6.544, 24.007], [4.922, 8.361, 20.456], [9.008, 6.572, 20.272], [3.545, 6.541, 22.416], [2.424, 8.977, 12.457], [10.104, 1.393, 20.076], [8.793, 3.044, 22.425], [7.383, 4.796, 22.91], [5.942, 8.297, 24.429], [3.838, -0.418, 20.305], [2.454, 6.596, 18.788], [1.173, 5.411, 13.541], [1.592, 3.218, 12.502], [5.712, 3.963, 14.628], [1.247, 1.156, 18.538], [10.395, -0.738, 18.6], [8.452, 7.835, 11.517], [3.133, 9.461, 15.182], [10.146, 4.568, 20.082], [3.427, 3.405, 16.057], [4.313, 6.848, 14.64], [4.047, 5.071, 10.116], [5.499, 3.357, 16.405], [9.574, 0.442, 14.304], [5.411, 8.234, 17.167], [0.748, 4.559, 16.949], [10.419, 6.662, 18.766], [1.17, 9.336, 10.849], [4.82, 8.216, 13.593], [9.098, -0.228, 16.512], [7.077, 7.726, 12.832], [1.267, 9.826, 14.059], [0.982, 3.846, 15.081], [6.5, 1.839, 16.925], [9.533, 3.064, 14.641], [5.128, -0.224, 18.641]]}, "run_times": ["melt and quench of 2 cells with the learned potential PET-MAD, 64 runs (169 atoms): 2,095 to 5,695 s each on 4 vCPUs (AMD EPYC, Intel Xeon).", "r²SCAN relaxation, 127 runs (169 atoms): 546 to 6,864 s each on 16 vCPUs (AMD EPYC, Intel Xeon).", "HSE06 single point, 4 runs (169 atoms): 672 to 1,962 s each on 16 vCPUs (AMD EPYC, Intel Xeon).", "r²SCAN relaxation, with no result as it passed its time limit: 21,604 s on 16 vCPUs (Intel Xeon)."]}